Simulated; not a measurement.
{"formula": "DyNiGe2", "space_group": "Immm", "property": "plasma frequency and Fermi velocity", "method": {"name": "r²SCAN", "program": "Our DFT code and BoltzTraP2 26.3.1", "known_error": "In our tests on 28 metals, its plasma frequencies missed the measured ones by 13% in the median and were mostly too high, most of all in the magnets Fe and FeSn, at 1.7 and 2.6 times the measured."}, "notes": ["BoltzTraP2 interpolated the bands from 1151 irreducible k-points. The sums over the Fermi surface are at 300 K, without spin–orbit coupling. The plasma frequency is Drude's, unscreened. All electrons are taken to have one mean free path λ, which isn't calculated. Correlations that make electrons heavier are left out.", "The remaining notes are on the crystal's structure and ground state.", "A real form can lie above another if it is made at high pressure or temperature. DFT can also misrank two forms, as r²SCAN puts rutile above anatase, and hcp Co above bcc.", "Dy is calculated as trivalent, with its 4f electrons held in the core, so their moment and levels are left out. Its PAW file is pslibrary's, regenerated with an added f projector that was set by agreement with VASP."], "structure": {"cell": {"a": 4.142, "b": 8.449, "c": 15.874}, "sites": [["Dy", "4g", 0, 0.2415, 0], ["Dy", "4i", 0, 0, 0.2043], ["Ni", "8l", 0, 0.2495, 0.3517], ["Ge", "4i", 0, 0, 0.4208], ["Ge", "4j", 0.5, 0, 0.0768], ["Ge", "8l", 0, 0.3423, 0.1961]], "relaxed_in": "r²SCAN", "starting_structure": "a measured one from the Crystallography Open Database"}, "values": {"plasma_frequency_eV": 3.95, "rms_fermi_velocity_1e5_m_per_s": 5.29, "resistivity_times_mean_free_path_1e-16_ohm_m2": 17.9, "lowest_plasma_frequency_eV": 2.84, "highest_plasma_frequency_eV": 4.51, "resistivity_times_mean_free_path_along_best_axis_1e-16_ohm_m2": 14.0, "resistivity_times_mean_free_path_along_worst_axis_1e-16_ohm_m2": 29.1}, "ground_state": {"method": "r²SCAN", "program": "our DFT code", "energy_above_hull_meV_per_atom": 9, "magnetic_order_without_4f_moments": "none"}, "notes_on_the_results": {"notes": ["The plasma frequency is 4.51 eV along a, 4.28 along c and 2.84 along b, with a root mean square of 3.95. On their own k-mesh, these sums have 0.37 states per eV and atom at the Fermi level.", "The resistivity times λ is 14.0 × 10⁻¹⁶ Ω m² along a, 16.3 along c and 29.1 along b, with a harmonic mean of 17.9.", "The remaining notes are on the crystal's structure and ground state.", "The crystal lies 9 meV per atom above another structure of this formula, one from the Materials Project in space group Cmcm."]}, "run_times": {"this_property": ["Our DFT code, r²SCAN single point with band energies, 8 runs (16 atoms, 192 k-points): from 8 s (bands at 60 k-points) to 48 s (bands at 320 k-points) on 16 vCPUs (AMD EPYC), summing to 4.8 min.", "BoltzTraP2, band interpolation and Boltzmann transport, 4 runs (16 atoms, 6 bands): from 4 s (60 irreducible k-points) to 8 s (1,151 irreducible k-points) on 4 vCPUs (AMD EPYC), summing to 24 s.", "Together these used 78 vCPU-minutes."]}}